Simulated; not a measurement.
{"formula": "LiGeBr3", "space_group": "R3c", "property": "electric field gradients and quadrupole couplings", "method": {"name": "r²SCAN+rVV10", "program": "dft", "known_error": "In our tests on 74 crystals, 83 quadrupole couplings of various elements lay typically 10% from the measured ones, and within 25% four times in five, though small ones can be far off."}, "notes": ["The gradients are for atoms at rest. Vzz is the tensor's principal value of largest size. A coupling is the size of eQVzz/h, for the isotope's tabulated quadrupole moment Q (Stone, IAEA, INDC(NDS)-0833, 2021).", "The remaining notes are on the crystal's structure and ground state.", "The gap of a halide in r²SCAN+rVV10 is typically 25 to 35% too narrow, by our tests."], "caution": "The crystal's structure or ground state is in some doubt; see the notes after the results.", "structure": {"cell": {"a": 6.995, "c": 19.522}, "sites": [["Li", "6a", 0, 0, 0], ["Ge", "6a", 0, 0, 0.1722], ["Br", "18b", 0.0131, 0.3882, 0.2633]], "relaxed_in": "r²SCAN+rVV10", "starting_structure": "a calculated one, made by putting other elements into a structure from the Materials Project or the Crystallography Open Database and relaxing it with the learned potential PET-OMat"}, "values": {"sites": {"Li": {"Vzz_1e21_V_per_m2": 0.023, "asymmetry": 0.0, "isotope": "7Li", "quadrupole_coupling_size_MHz": 0.022, "highest_NQR_line_MHz": 0.011}, "Ge": {"Vzz_1e21_V_per_m2": -4.52, "asymmetry": 0.0, "isotope": "73Ge", "quadrupole_coupling_size_MHz": 21.4, "highest_NQR_line_MHz": 3.57}, "Br": {"Vzz_1e21_V_per_m2": 24.6, "asymmetry": 0.44, "Vzz_axis": "towards a neighbouring Ge", "isotope": "79Br", "quadrupole_coupling_size_MHz": 184, "highest_NQR_line_MHz": 94.9}}}, "ground_state": {"method": "r²SCAN+rVV10", "program": "dft", "energy_above_hull_meV_per_atom": 17, "magnetic_order": "none"}, "notes_on_the_results": {"notes": ["By Löwdin's projections, Br's p orbital along the axis of Vzz holds 1.61 electrons, and the two across it 1.90 each on average. These counts move charge from anions to cations, so they compare only between sites with like neighbours, and to about 0.03 electron. In our tests such counts followed large changes of a gradient, but not always those of about 10%.", "The remaining notes are on the crystal's structure and ground state.", "Another structure of this formula, one built by analogy with a form of RbGeBr₃, in space group Pna2_1, lies 8 meV per atom below the crystal."]}, "run_times": {"this_property": ["r²SCAN+rVV10 single point with electric field gradients (10 atoms, 162 k-points): 37 s on 4 vCPUs (Intel Xeon).", "r²SCAN+rVV10 single point (10 atoms, 162 k-points): 39 s on 4 vCPUs (Intel Xeon).", "Together these used 5.1 vCPU-minutes."]}}